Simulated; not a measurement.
{"fragment": "SiH3Cl", "formula": "SiH3Cl", "covered_by": "Ti*, 24 in the cell, or 17.6 a nm²", "face": "C54-TiSi₂(111)", "about": "Part of a network of reactions for the thermal atomic layer deposition of TiSi2 on itself. The slab was cut from the crystal at rev-vdW-DF2's lattice (a = 4.805, b = 8.267, c = 8.541 Å), and is 6.9 Å thick, with its lowest 42% of atoms held and Si outermost. In rev-vdW-DF2 it had the lowest surface energy of 26 endings of 9 low-index faces that aren't polar, each in its smallest cell, at chemical potentials midway between those of the film's equilibria with its two neighbouring solids. In rev-vdW-DF2's tests of this slab with Cl, CO and an adatom, a finer k-mesh than the energies' moved an energy of adsorption by up to 0.01 eV (1.1%), a wider cell (where the site was the same) by 0.006 eV (0.5%), and more held layers by 0.04 eV (3.5%), where the percentages are of those energies' mean size. The film is taken to be this form of the crystal, though it may grow in another, or be amorphous.", "method": "Plane-wave PAW DFT in our DFT code. rev-vdW-DF2 made the structures and vibrations, from starts that learned potentials proposed, and r²SCAN+rVV10, optB88-vdW and RPBE are single points on those structures. optB88-vdW is close kin to rev-vdW-DF2, so their agreement shows little. RPBE has no dispersion, so it binds large fragments too weakly, to the slab and to each other. A star marks what is adsorbed. Energies are electronic, with no zero-point energy unless they say so. PET-MAD ran with D3 dispersion. The slab is Ti24Si48, with its lowest 30 atoms held, in a cell of 1.36 nm² by 27.5 Å, with a dipole correction. Its k-mesh is 2×2 shifted for structures and 3×3 for energies, which are extrapolated from a Gaussian smearing of 0.2 eV. Each energy had a search for lower electronic states. rev-vdW-DF2's also tested for a magnet, and the other methods have spin only where it found one. In a bond or a structure the slab's atoms are marked (s) and the layer's (l), and z is from the slab's highest atom under the layer alone. Atoms count as bonded within 1.22 times the sum of their covalent radii plus 0.1 Å, and hollows of different stacking aren't told apart. The layer serves as the surface. Its atoms stay near their places in the lowest arrangement found in which all touch the slab, and none of the slab's moves by over about 1.8 Å. Each energy is taken against that layer alone. Whatever the equation names is added to the whole layer. Whether such a layer would form, or last at a process's temperature, isn't tested here.", "the_layer_alone_in_rev-vdW-DF2": {"copies_by_their_bonds": {"Ti to 2 Si": 6, "Ti to 1 Si": 6, "Ti to 4 Si and 2 Ti": 6, "Ti to 3 Si and 1 Ti": 6}, "contacts_of_bonding_length_between_copies": {"Ti–Ti": 78}, "it_rebuilds_the_face": "It moves atoms of the slab by up to about 0.9 Å."}, "known_errors": ["Against 9 binding energies of H, O and small molecules on Ru, Rh and Ir, derived from measurements, the mean absolute error was 0.33 eV (29% of the mean size) in rev-vdW-DF2, 0.49 (43%) in r²SCAN+rVV10, 0.33 (29%) in optB88-vdW and 0.29 (25%) in RPBE. In rev-vdW-DF2, all of them were too strong. RPBE's error is mostly that of NH₃ and two alkanes, which it binds too weakly or not at all. In rev-vdW-DF2, 7 differences between them of over 0.2 eV (0.61 on average) were 25% off, and 100% had the right sign. So rev-vdW-DF2 missed our pass mark (0.2 eV and 25%, with differences under 50% off and 85% right in sign). Trends between faces are barely tested. No measured case had a halogen, a precursor or a large ligand, or was on Mo or a compound.", "That check is of clean faces. Among spectators only two values were checked, water's binding among O on Ru and CO's barrier to burning among O on Rh (with 0.44 of a layer, against the measured 0.5), and the mean absolute error was 0.18 eV (20% of the mean size) in rev-vdW-DF2, 0.33 (37%) in r²SCAN+rVV10, 0.18 (21%) in optB88-vdW and 0.27 (30%) in RPBE. These are too few for a pass.", "A lower arrangement may exist. A fragment that is no step's reactant has seldom had such a start.", "Of 161 random states and tops on covered faces, a search twice as long from another seed found one lower by over 0.1 eV for 29 (18%), by 1.12 eV at most, and only a higher one for 25. It found one for 1 of the 2 that had none.", "In 14 random cases with no spin in the narrower cells, VASP's r²SCAN+rVV10 gave the saddles' heights over their two ends within 0.008 eV of this program's on average (1.0% of their mean size), and 0.04 eV at worst."], "search": "The learned potential PET-MAD relaxed 40 starts, and then 16 changes to the lowest. The starts brought the free molecule down onto the layer, so a lower form may lie behind a barrier. Another learned potential relaxed the lowest again, with more starts. DFT relaxed 5 of the proposed structures.", "outcome": "No minimum was found in which it and the layer both stay whole. In rev-vdW-DF2 the lowest of the starts that broke gave Cl* + 3 H* + Si*.", "run_times": ["a search for a fragment's layers with the learned potential PET-MAD (104 atoms): 3,936 s on 16 vCPUs (AMD EPYC).", "anneals by molecular dynamics, and relaxations with a learned potential, and not DFT (96 atoms): 111 s on one shared H100.", "relaxations with a learned potential, and not DFT, 2 runs (96 to 101 atoms): 1 to 20 s each on one shared H100.", "rev-vdW-DF2 relaxation of a slab in our DFT code, 9 runs (96 to 101 atoms): 233 to 2,226 s each on 16 vCPUs (AMD EPYC, Intel Xeon).", "rev-vdW-DF2 single point on a slab in our DFT code, with a search for lower electronic states, 3 runs (96 atoms): 186 to 1,286 s each on 16 vCPUs (AMD EPYC).", "a search for a fragment's poses with the learned potential PET-MAD (101 atoms): 419 s on 16 vCPUs (AMD EPYC).", "r²SCAN+rVV10 single point on a slab in our DFT code, with a search for lower electronic states (96 atoms): 538 s on 16 vCPUs (AMD EPYC).", "optB88-vdW single point on a slab in our DFT code, with a search for lower electronic states (96 atoms): 367 s on 16 vCPUs (AMD EPYC).", "RPBE single point on a slab in our DFT code, with a search for lower electronic states (96 atoms): 251 s on 16 vCPUs (AMD EPYC)."]}